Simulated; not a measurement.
{"formula": "Y8S7", "space_group": "Fm-3m", "property": "band gap", "method": {"name": "HSE06, without phonons or spin–orbit coupling", "program": "dft", "known_error": "In our tests HSE06 closed several narrow gaps, of up to 0.3 eV, and an optical one of 0.75 eV. A zero can also be false where the real crystal has a lower symmetry."}, "notes": ["The calculation keeps the crystal's symmetry, so it could miss a gap that needs orbitals or charges to order, or atoms to pair."], "structure": {"cell": {"a": 11.004}, "sites": [["Y", "8c", 0.25, 0.25, 0.25], ["Y", "24e", 0.2471, 0, 0], ["S", "4a", 0, 0, 0], ["S", "24d", 0, 0.25, 0.25]], "relaxed_in": "r²SCAN", "starting_structure": "a guess, made by putting other elements into another crystal's structure, and relaxing or resizing it with learned potentials"}, "values": {"band_gap_eV": 0.0}, "ground_state": {"method": "r²SCAN", "program": "dft", "energy_above_hull_meV_per_atom": 2, "band_gap_eV": 0.0, "magnetic_order": "none"}, "run_times": {"this_property": ["HSE06 single point with band energies (15 atoms, 4×4×4 k-mesh, bands at 6 k-points): 36 s on 16 vCPUs (AMD EPYC)."]}}